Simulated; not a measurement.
{"formula": "Mg3RhAu2Ga3", "space_group": "P-62m", "property": "Bader charges", "method": {"name": "r²SCAN, with Bader's analysis of the density", "program": "our DFT code", "known_error": "In our tests on over 100 crystals, our DFT code's and VASP's mean charges of an element differed by 0.01 e in the median, and by about 0.3 e at most, in perchlorates, where our DFT code's match a calculation with all the electrons."}, "notes": ["A Bader charge is not an oxidation state: in a salt it's usually smaller, and in an alloy it also counts how the atoms share the space.", "Our own script averages the atoms' charges, and gives any maximum of the density on a bond between two like atoms of a non-metal or metalloid to those atoms.", "Electrons between the atoms, as in an electride, count as an atom's unless the density has a maximum there.", "The values leave out spin–orbit coupling."], "structure": {"cell": {"a": 7.336, "c": 3.259}, "sites": [["Mg", "3f", 0.3821, 0, 0], ["Rh", "1a", 0, 0, 0], ["Au", "2d", "1/3", "2/3", 0.5], ["Ga", "3g", 0.7307, 0, 0.5]], "relaxed_in": "r²SCAN", "starting_structure": "a calculated one, made by putting other elements into a structure from the Materials Project or the Crystallography Open Database and relaxing it with the learned potential PET-OMat"}, "values": {"mean_charges_e": {"Mg": 1.61, "Rh": -1.41, "Au": -1.76, "Ga": 0.03}, "mean_basin_volumes_Å3": {"Mg": 5.9, "Rh": 22.6, "Au": 29.4, "Ga": 17.6}}, "ground_state": {"method": "r²SCAN", "program": "our DFT code", "energy_above_hull_meV_per_atom": 8, "magnetic_order": "none"}, "run_times": {"this_property": ["Our DFT code, r²SCAN single point with Bader charges (9 atoms, 735 k-points): 35 s on 4 vCPUs (AMD EPYC)."]}}